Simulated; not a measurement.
{"formula": "Sc5ZrC4", "space_group": "C2/m", "property": "magnetic moments under pressure", "method": {"name": "r²SCAN, from cells of slightly less and more volume with the shape and atoms relaxed, at 0 K", "program": "dft", "known_error": "In our tests of r²SCAN on three strongly magnetic metals, the net moment's fall with pressure was within 12% of the measured one in two of them, but three times too small in YFe₂, and in 29 crystals whose d ln m/d ln V was 1 or more, another meta-GGA found no magnetic order in half, and typically differed by a factor of two in the rest."}, "notes": ["The remaining notes are on the crystal's structure and ground state.", "r²SCAN can give a metal moments that are too large, or that the real one lacks, and can choose the wrong order."], "values": {"log_moment_slope_with_log_volume": 0.1, "hydrostatic_bulk_modulus_GPa": 117}, "structure": {"cell": {"a": 14.475, "b": 3.331, "c": 6.69, "beta": 102.89}, "sites": [["Sc", "2a", 0, 0, 0], ["Sc", "4i", 0.3326, 0, 0.6434], ["Sc", "4i", 0.341, 0, 0.1918], ["Zr", "2c", 0, 0, 0.5], ["C", "4i", 0.1679, 0, 0.5884], ["C", "4i", 0.4995, 0, 0.7548]], "relaxed_in": "r²SCAN", "starting_structure": "a calculated one from the Alexandria database"}, "ground_state": {"method": "r²SCAN", "program": "dft", "energy_above_hull_meV_per_atom": 20, "magnetic_order": "ferromagnetic", "kind_of_order_is_decided_in_this_method": false}, "notes_on_the_results": {"notes": ["With 2% less and more volume (steps of 0.02 in ln V), and the shape and atoms relaxed, in the same magnetic order, the pressure changes by +2.43 and −2.23 GPa, which is a bulk modulus of 117 GPa. Each 1% of volume changes a by 0.31%, b by 0.28% and c by 0.40%, and the angles too.", "The integral of the spin density's size, which is 0.13 μB per atom, changes by −0.22% when squeezed and by +0.19% when stretched, so d ln m/d ln V is 0.10. The net moment changes by −0.004 and +0.004 μB per formula unit."]}, "run_times": {"this_property": ["r²SCAN relaxation in a fixed cell, 7 runs (10 atoms, 640 k-points, spin-polarised): from 31 s (3 steps) to 67 s (4 steps) on 16 vCPUs (AMD EPYC), summing to 5.1 min."]}}